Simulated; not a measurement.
{"material": "amorphous SiO₂/largely crystalline HfO₂ with an oxide layer of 50% Gd and 50% Sm, at 3.6×10¹⁴ cations/cm²", "family": "thinner and thicker dipole layers between amorphous silica and largely crystalline hafnia", "design": {"dopant": "Sm", "codopant": "Gd", "share": 50, "cations": 4}, "added_cations_1e14_per_cm2": {"Gd": 1.81, "Sm": 1.81}, "method": "Learned potentials made this structure. NEP89 quenched the two films, and PET-MAD relaxed them, and then, with every mass set to 25 u, melted the middle of the stack at 5000 K, held it at 3200 K for 4.5 ps, cooled it to 1400 K in 9 ps and then to 100 K, and relaxed it. r²SCAN in VASP at 420 eV (PAW, Γ point, dipole correction) then relaxed it for up to 12 steps, towards 0.12 eV/Å. Atoms tagged 0 stayed where the potentials put them, and those tagged 2 moved as one body. A threshold shift is the vacuum step of a blank, which is the same stack with a layer of HfO₂, less this stack's. The learned potential is poor for open 4f shells, so it melted Y in place of Gd, and only the DFT relaxation tells the two apart. There Gd is trivalent, with its 4f electrons held in the core, so their levels are left out of the gap. The learned potential is poor for open 4f shells, so it melted Y in place of Sm, and only the DFT relaxation tells the two apart. There Sm is trivalent, with its 4f electrons held in the core, so their levels are left out of the gap. Our DFT code has no PAW file of Eu, Gd or Yb with 4f in the core, so VASP calculated these cells. The undoped ones are our DFT code's. The blank's layer has as many cations as this one. What HSE06 adds to the blank is taken from a blank with eight. No cell was tested for whether bonds still join the silica to the hafnia.", "check_against_measurements": "At this dose the method failed its check. With La, Al and Y, mean shifts from the blank were 0.165 V off, where predicting no shift gives 0.166, though the three came out in the measured order. From the stack with no layer, which wasn't the check's zero, they were 0.05 V off. The measured values were interpolated or scaled from other doses, and the other elements and quantities are unchecked at this one. Measured with Gd alone, in other stacks: about −0.35 V from a cap of unknown dose, though +0.11 V without the gate's silicon overlayer (Caraveo-Frescas et al., Applied Physics Letters, 2012). No measured shift was compared for Sm.", "limits": "There is no silicon channel, gate metal or fixed charge, and the layer was put at the interface by hand. The potentials have no explicit long-range electrostatics. PET-MAD's energies favour large dipoles more than r²SCAN's do, so it probably exaggerates differences between layers. The slab's free faces can set its gap. The melt's height is fixed by an assumed volume for each oxide, which the added thickness mostly repeats.", "note": "This is one small glass. Its step scatters from glass to glass by 0.6 to 1.2 V, depending on the layer, so only the mean of many is a prediction. A state's shares are of its weight inside VASP's PAW spheres, and another division would give other shares.", "caution": "Some of these results are doubtful; see the notes after them.", "zero_of_the_shifts": "The blank only adds HfO₂ to HfO₂, which should shift nothing, yet its vacuum step lies 0.21 ± 0.05 V from that of the stack with no layer, for an unknown cause. So the zero of these shifts is unsure by about that much, and those from the blank were mostly more negative than the measured ones.", "threshold_shift_of_all_cells_V": {"mean": -0.301, "standard_error": 0.076, "cells": 128, "mean_from_the_stack_with_no_layer": -0.088}, "r2SCAN": {"vacuum_step_hafnia_less_silica_eV": -0.293, "slab_gap_eV": 3.861, "highest_filled_state_shares": {"O": 0.89, "Si": 0.0, "Hf": 0.08, "Gd": 0.02, "Sm": 0.0}, "lowest_empty_state_shares": {"O": 0.33, "Si": 0.12, "Hf": 0.11, "Gd": 0.3, "Sm": 0.15}, "threshold_shift_V": -1.109, "largest_force_left_eV_per_angstrom": 0.09, "dopants": {"Gd": {"effective_coordination_number": 4.0, "oxygen_bond_angstrom": 2.204, "share_of_its_oxygens_on_Si": 0.38, "share_of_its_oxygens_on_Hf": 0.75}, "Sm": {"effective_coordination_number": 5.24, "oxygen_bond_angstrom": 2.33, "share_of_its_oxygens_on_Si": 0.4, "share_of_its_oxygens_on_Hf": 0.7}}, "Si_O_Si_bridges": 44, "oxygens_on_one_Si": 8, "O_O_bonds": 0}, "structure_from_the_learned_potentials": {"cell_angstrom": [10.5, 10.5, 28.0], "elements": "O O O Si O Si Si Si Si O O O Si O O Si O O Si O Si O O Si O Si O Si O Si O O O O O Si O O Si O Si O O O O O O Si O O O O O O O Si O Si Si Si Si O Si O O O O O Si O O O O Hf O Hf Hf O O O O O O O O O Hf Hf O O O Hf O Hf O O O O Hf O Hf O O O Hf O Hf Hf O O O O Hf Hf Hf O Hf Hf O Hf O O O Hf Hf Hf O O O Hf O Hf O O O O O O O O Hf O O O Gd Sm Sm O O O O O O Gd", "tags": "1010011110010111110000110000100011111101010100100001000111101011010101002212212212222111212111222221221121112122122111121111221212211121211112221111111111", "positions_angstrom": [[2.648, 5.268, 10.375], [8.64, 5.703, 7.569], [2.187, 9.813, 9.212], [5.654, 4.928, 6.76], [6.681, 10.021, 8.869], [5.944, 0.937, 9.165], [2.331, 6.441, 11.489], [1.494, 0.888, 12.798], [1.559, 4.797, 9.266], [6.353, 4.644, 8.206], [8.553, 8.902, 7.451], [1.178, 2.414, 12.211], [1.719, 0.686, 8.55], [7.818, 2.989, 12.37], [10.288, 4.302, 14.601], [9.455, 0.288, 11.203], [4.615, 0.588, 10.089], [9.676, 1.805, 10.613], [2.967, 1.622, 5.981], [2.766, 3.223, 5.67], [8.082, 9.222, 8.948], [2.188, 3.916, 8.039], [7.857, 7.74, 9.569], [0.614, 2.498, 10.689], [8.873, 7.211, 5.422], [7.969, 4.474, 8.416], [9.904, 9.843, 5.41], [2.728, 4.519, 6.624], [1.501, 6.031, 12.767], [0.227, 0.651, 5.951], [0.451, 7.987, 6.792], [4.494, 1.259, 5.488], [6.824, 1.855, 10.174], [9.246, 9.882, 9.879], [8.08, 5.016, 9.974], [2.772, 8.338, 9.394], [1.636, 1.735, 9.746], [6.198, 6.811, 11.218], [8.563, 2.838, 6.028], [3.015, 0.468, 12.291], [8.208, 5.837, 5.998], [8.058, 0.362, 12.022], [2.876, 1.287, 7.575], [5.617, 1.246, 12.466], [8.455, 3.114, 7.642], [5.592, 3.574, 5.894], [3.799, 6.915, 12.176], [9.53, 8.482, 6.238], [0.432, 0.506, 7.567], [6.58, 5.996, 5.951], [1.726, 0.815, 5.289], [1.855, 7.711, 10.589], [4.114, 5.325, 6.885], [0.811, 6.047, 8.578], [7.326, 1.817, 5.613], [7.737, 6.554, 10.649], [5.033, 9.26, 12.107], [4.518, 0.287, 11.689], [4.937, 7.789, 11.344], [1.43, 6.865, 7.326], [7.111, 1.713, 11.801], [1.761, 5.754, 6.175], [0.99, 4.561, 15.673], [0.43, 4.016, 10.172], [8.563, 4.352, 5.343], [1.428, 0.885, 14.391], [5.712, 1.647, 7.727], [4.308, 8.185, 9.899], [5.797, 2.002, 6.156], [7.724, 4.842, 14.208], [2.737, 7.598, 7.956], [9.898, 2.016, 5.647], [8.192, 3.04, 20.898], [9.666, 10.039, 22.282], [4.457, 1.092, 18.935], [9.667, 3.039, 22.282], [1.828, 8.289, 21.179], [1.703, 4.587, 19.074], [0.461, 4.787, 22.65], [2.941, 6.539, 20.894], [9.858, 0.803, 17.89], [5.662, 6.541, 20.701], [8.52, 1.29, 22.711], [3.269, 4.789, 22.709], [8.19, 6.542, 20.898], [2.483, 4.364, 15.114], [3.341, 2.566, 18.632], [3.114, 8.649, 17.286], [0.461, 8.29, 22.653], [6.576, 7.996, 14.408], [5.661, 10.039, 20.701], [5.738, 9.988, 18.532], [2.914, 2.09, 16.673], [8.065, 6.55, 18.334], [0.415, 3.038, 20.694], [5.71, 1.288, 22.658], [2.944, 3.039, 20.894], [8.521, 8.291, 22.711], [4.415, 3.038, 22.284], [1.387, 9.91, 17.026], [7.079, 1.29, 21.186], [3.268, 1.29, 22.708], [1.536, 1.662, 19.012], [4.452, 10.054, 16.904], [7.08, 4.79, 21.184], [0.862, 6.031, 16.343], [0.994, 6.402, 18.362], [0.126, 9.615, 18.628], [0.412, 10.038, 20.695], [8.293, 5.692, 16.5], [0.413, 6.54, 20.696], [8.522, 4.792, 22.71], [4.932, 6.223, 18.605], [7.077, 8.29, 21.188], [1.83, 4.787, 21.179], [4.494, 8.306, 18.774], [8.552, 3.751, 15.752], [0.947, 1.305, 16.288], [9.771, 5.278, 18.726], [4.412, 10.038, 22.285], [3.051, 6.591, 17.634], [7.154, 0.998, 18.992], [0.648, 3.405, 16.82], [6.715, 6.277, 15.217], [1.829, 1.289, 21.178], [9.666, 6.54, 22.282], [7.152, 8.293, 19.089], [5.71, 4.788, 22.655], [4.409, 4.218, 17.917], [4.413, 6.538, 22.285], [5.665, 3.038, 20.7], [7.948, 1.287, 17.17], [6.828, 5.203, 19.102], [8.621, 3.188, 17.788], [3.268, 8.289, 22.707], [9.81, 7.876, 18.208], [0.461, 1.29, 22.65], [6.921, 10.15, 16.664], [1.708, 8.318, 19.026], [9.427, 1.806, 15.639], [10.364, 3.352, 18.727], [2.94, 10.039, 20.895], [8.189, 10.04, 20.898], [5.709, 8.289, 22.66], [5.454, 9.602, 15.037], [3.083, 6.386, 14.426], [4.556, 3.486, 15.894], [6.109, 6.765, 17.135], [8.73, 6.542, 11.882], [6.767, 2.675, 15.994], [4.966, 5.375, 14.879], [3.557, 8.274, 15.316], [0.317, 10.469, 12.07], [9.217, 4.638, 12.635]]}, "structure_after_r2SCAN": {"cell_angstrom": [10.5, 10.5, 28.0], "elements": "O O O Si O Si Si Si Si O O O Si O O Si O O Si O Si O O Si O Si O Si O Si O O O O O Si O O Si O Si O O O O O O Si O O O O O O O Si O Si Si Si Si O Si O O O O O Si O O O O Hf O Hf Hf O O O O O O O O O Hf Hf O O O Hf O Hf O O O O Hf O Hf O O O Hf O Hf Hf O O O O Hf Hf Hf O Hf Hf O Hf O O O Hf Hf Hf O O O Hf O Hf O O O O O O O O Hf O O O Gd Sm Sm O O O O O O Gd", "tags": "1010011110010111110000110000100011111101010100100001000111101011010101002212212212222111212111222221221121112122122111121111221212211121211112221111111111", "positions_angstrom": [[2.646, 5.268, 10.366], [8.64, 5.703, 7.569], [2.182, 9.81, 9.201], [5.654, 4.928, 6.76], [6.681, 10.021, 8.869], [5.939, 0.932, 9.161], [2.312, 6.436, 11.492], [1.501, 0.845, 12.763], [1.555, 4.793, 9.27], [6.353, 4.644, 8.206], [8.553, 8.902, 7.451], [1.197, 2.379, 12.192], [1.719, 0.686, 8.55], [7.822, 2.932, 12.373], [10.277, 4.17, 14.428], [9.45, 0.268, 11.192], [4.606, 0.576, 10.063], [9.672, 1.792, 10.61], [2.967, 1.622, 5.981], [2.766, 3.223, 5.67], [8.082, 9.222, 8.948], [2.188, 3.916, 8.039], [7.819, 7.739, 9.536], [0.61, 2.482, 10.688], [8.873, 7.211, 5.422], [7.969, 4.474, 8.416], [9.904, 9.843, 5.41], [2.728, 4.519, 6.624], [1.42, 6.019, 12.718], [0.227, 0.651, 5.951], [0.451, 7.987, 6.792], [4.494, 1.259, 5.488], [6.81, 1.848, 10.174], [9.254, 9.87, 9.861], [8.081, 5.016, 9.972], [2.767, 8.336, 9.396], [1.628, 1.744, 9.725], [6.176, 6.776, 11.184], [8.563, 2.838, 6.028], [3.007, 0.42, 12.224], [8.208, 5.837, 5.998], [8.041, 0.319, 11.989], [2.876, 1.287, 7.575], [5.607, 1.205, 12.46], [8.455, 3.114, 7.642], [5.592, 3.574, 5.894], [3.775, 6.906, 12.161], [9.53, 8.482, 6.238], [0.432, 0.506, 7.567], [6.58, 5.996, 5.951], [1.726, 0.815, 5.289], [1.847, 7.707, 10.578], [4.114, 5.325, 6.885], [0.811, 6.047, 8.578], [7.326, 1.817, 5.613], [7.722, 6.572, 10.632], [5.05, 9.238, 12.071], [4.513, 0.254, 11.659], [4.92, 7.757, 11.334], [1.43, 6.865, 7.326], [7.098, 1.679, 11.799], [1.761, 5.754, 6.175], [1.004, 4.404, 15.462], [0.422, 4.004, 10.167], [8.563, 4.352, 5.343], [1.464, 0.804, 14.342], [5.712, 1.647, 7.727], [4.304, 8.181, 9.887], [5.797, 2.002, 6.156], [7.737, 4.819, 14.054], [2.737, 7.598, 7.956], [9.898, 2.016, 5.647], [8.205, 2.998, 20.69], [9.679, 9.997, 22.074], [4.472, 1.068, 18.79], [9.68, 2.997, 22.074], [1.841, 8.247, 20.971], [1.729, 4.584, 18.871], [0.474, 4.745, 22.442], [2.954, 6.497, 20.686], [9.894, 0.697, 17.735], [5.675, 6.499, 20.492], [8.533, 1.248, 22.503], [3.282, 4.747, 22.5], [8.203, 6.5, 20.69], [2.472, 4.157, 14.872], [3.374, 2.545, 18.475], [3.188, 8.704, 17.128], [0.474, 8.248, 22.445], [6.654, 7.951, 14.226], [5.674, 9.997, 20.493], [5.795, 9.971, 18.363], [2.918, 2.027, 16.553], [8.099, 6.515, 18.138], [0.428, 2.996, 20.486], [5.723, 1.247, 22.449], [2.957, 2.997, 20.686], [8.534, 8.249, 22.503], [4.428, 2.996, 22.076], [1.437, 9.858, 16.898], [7.092, 1.248, 20.978], [3.281, 1.248, 22.5], [1.555, 1.643, 18.817], [4.542, 10.09, 16.758], [7.093, 4.748, 20.976], [0.934, 5.906, 16.094], [1.038, 6.36, 18.121], [0.155, 9.521, 18.445], [0.425, 9.996, 20.487], [8.301, 5.615, 16.325], [0.426, 6.498, 20.488], [8.535, 4.75, 22.502], [4.982, 6.202, 18.394], [7.09, 8.249, 20.98], [1.844, 4.746, 20.971], [4.537, 8.265, 18.585], [8.554, 3.678, 15.573], [0.975, 1.247, 16.219], [9.812, 5.253, 18.494], [4.425, 9.997, 22.077], [3.091, 6.624, 17.274], [7.182, 0.967, 18.811], [0.661, 3.333, 16.672], [6.736, 6.242, 15.053], [1.842, 1.248, 20.97], [9.679, 6.498, 22.074], [7.196, 8.252, 18.899], [5.723, 4.747, 22.447], [4.418, 4.205, 17.745], [4.426, 6.496, 22.077], [5.678, 2.996, 20.492], [8.024, 1.213, 17.0], [6.851, 5.179, 18.896], [8.655, 3.124, 17.603], [3.281, 8.247, 22.498], [9.865, 7.795, 17.96], [0.474, 1.248, 22.442], [7.014, 10.079, 16.521], [1.743, 8.239, 18.837], [9.478, 1.74, 15.5], [10.371, 3.349, 18.554], [2.953, 9.998, 20.687], [8.202, 9.998, 20.69], [5.722, 8.247, 22.452], [5.558, 9.614, 14.854], [2.983, 6.397, 14.548], [4.605, 3.348, 15.662], [6.172, 6.767, 16.96], [8.744, 6.607, 11.832], [6.846, 2.538, 15.784], [4.967, 5.377, 14.793], [3.63, 8.407, 15.163], [0.312, 10.44, 12.037], [9.254, 4.636, 12.476]]}, "notes_on_the_results": {"known_limit": "Where our DFT code holds a lanthanide's 4f shell in the core, it uses pslibrary's PAW files with an added f projector. That projector was set by agreement with VASP, so a repeat in VASP isn't wholly independent. "}, "run_times": ["melt and quench of 2 cells with the learned potential PET-MAD, 64 runs (154 atoms): 2,703 to 4,880 s each on 4 vCPUs (AMD EPYC).", "r²SCAN relaxation in VASP, 128 runs (154 atoms): 825 to 3,685 s each on 16 vCPUs (AMD EPYC, Intel Xeon).", "HSE06 single point in VASP, 4 runs (154 atoms): 1,452 to 1,565 s each on 16 vCPUs (AMD EPYC)."]}